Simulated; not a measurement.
{"formula": "C24H34O2S2", "space_group": "P-1", "property": "relaxed structure and formation energy", "method": {"name": "r²SCAN+rVV10", "program": "dft", "known_error": "On molecular and organic crystals with hydrogen in our tests, none with a Hubbard U, it put 14 formation energies 0.1 eV per atom below their measured enthalpies, and made volumes 5% too small, on average. Its competing phases and elements may have used any of our builds. Put on one zero, their energies agreed within 0.13 meV per atom in nine of ten, but about one magnetic run in fifty ended in another state."}, "notes": ["A learned potential took the relaxation's first steps, and DFT finished it. No distortion of lower symmetry was looked for, except any that an order of spins or orbitals brings, so the crystal may be unstable against one.", "The hull is built from a list of measured and predicted phases of these elements, in the same method. Most of those were relaxed by a learned potential and then loosely by DFT, which in a few left the potential's cell as it was.", "The formation energy leaves out zero-point energy, which matters with so much hydrogen.", "The cohesive energy is relative to free atoms, and not to free molecules.", "An organic compound can lie far above the hull and still keep, since its bonds change only over high barriers.", "The groups are judged by their atoms' distances, and leave out bonds to metals.", "A label such as C1 counts that element's sites, in the structure's order.", "The formation energy is relative to graphite, H₂ molecules, O₂ molecules and orthorhombic S₈.", "Our list of phases has no other structure of this formula, so none was compared.", "In a crystal of molecules, the gap in r²SCAN+rVV10 was typically 35 to 45% narrower than by G₀W₀ in our tests."], "structure": {"cell": {"a": 4.965, "b": 6.951, "c": 15.914, "alpha": 98.21, "beta": 93.86, "gamma": 96.42}, "sites": [["C", "2i", 0.0653, 0.4902, 0.3492], ["C", "2i", 0.0975, 0.2094, 0.6184], ["C", "2i", 0.1009, 0.398, 0.6004], ["C", "2i", 0.1863, 0.2703, 0.9358], ["C", "2i", 0.1954, 0.5924, 0.2923], ["C", "2i", 0.2041, 0.051, 0.9218], ["C", "2i", 0.2417, 0.0504, 0.5828], ["C", "2i", 0.3773, 0.5186, 0.2272], ["C", "2i", 0.3889, 0.9865, 0.8533], ["C", "2i", 0.4124, 0.303, 0.2253], ["C", "2i", 0.4141, 0.7683, 0.8452], ["C", "2i", 0.4283, 0.088, 0.5144], ["H", "2i", 0.0004, 0.9708, 0.9048], ["H", "2i", 0.0534, 0.3109, 0.9859], ["H", "2i", 0.0819, 0.338, 0.353], ["H", "2i", 0.1073, 0.3183, 0.8775], ["H", "2i", 0.2121, 0.2152, 0.2159], ["H", "2i", 0.221, 0.455, 0.553], ["H", "2i", 0.2104, 0.6851, 0.8335], ["H", "2i", 0.2761, 0.0058, 0.9817], ["H", "2i", 0.2954, 0.5415, 0.164], ["H", "2i", 0.3114, 0.0207, 0.7917], ["H", "2i", 0.3096, 0.1291, 0.4607], ["H", "2i", 0.3871, 0.3533, 0.9544], ["H", "2i", 0.4084, 0.9294, 0.1318], ["H", "2i", 0.4244, 0.7832, 0.4619], ["H", "2i", 0.4231, 0.3927, 0.7616], ["H", "2i", 0.4947, 0.7206, 0.7131], ["H", "2i", 0.5002, 0.2644, 0.0938], ["O", "2i", 0.2105, 0.8906, 0.6078], ["S", "2i", 0.1148, 0.8285, 0.3018]], "relaxed_in": "r²SCAN+rVV10", "before_relaxation": {"source": "a measured one from the Crystallography Open Database", "space_group": "P-1", "cell": {"a": 5.047, "b": 6.979, "c": 16.333, "alpha": 98.79, "beta": 93.52, "gamma": 95.39}, "sites": [["C", "2i", 0.0652, 0.487, 0.3501], ["C", "2i", 0.0988, 0.2122, 0.6175], ["C", "2i", 0.1007, 0.3991, 0.6], ["C", "2i", 0.1843, 0.2736, 0.9347], ["C", "2i", 0.1914, 0.5874, 0.2948], ["C", "2i", 0.2051, 0.0549, 0.9204], ["C", "2i", 0.2443, 0.0517, 0.5813], ["C", "2i", 0.3741, 0.5141, 0.2307], ["C", "2i", 0.3867, 0.9895, 0.8527], ["C", "2i", 0.4114, 0.2985, 0.2266], ["C", "2i", 0.4152, 0.7717, 0.8429], ["C", "2i", 0.429, 0.0886, 0.5148], ["H", "2i", 0.0068, 0.9775, 0.9041], ["H", "2i", 0.0553, 0.3117, 0.9819], ["H", "2i", 0.086, 0.3355, 0.3539], ["H", "2i", 0.109, 0.3194, 0.8796], ["H", "2i", 0.2164, 0.2129, 0.2163], ["H", "2i", 0.216, 0.4525, 0.5529], ["H", "2i", 0.2167, 0.6916, 0.8301], ["H", "2i", 0.28, 0.0126, 0.9785], ["H", "2i", 0.294, 0.5356, 0.1695], ["H", "2i", 0.306, 0.0238, 0.7936], ["H", "2i", 0.311, 0.131, 0.4634], ["H", "2i", 0.3735, 0.3522, 0.9531], ["H", "2i", 0.4155, 0.9299, 0.1323], ["H", "2i", 0.426, 0.7874, 0.4598], ["H", "2i", 0.4296, 0.4027, 0.7561], ["H", "2i", 0.496, 0.7246, 0.714], ["H", "2i", 0.498, 0.2605, 0.0986], ["O", "2i", 0.214, 0.8928, 0.6047], ["S", "2i", 0.1082, 0.8232, 0.3046]]}}, "values": {"formation_energy_eV_per_atom": -0.158, "energy_above_hull_meV_per_atom": 101, "cohesive_energy_eV_per_atom": 4.61, "band_gap_eV": 3.05, "gap_is_direct": false, "least_direct_gap_eV": 3.12, "density_g_per_cm3": 1.29, "volume_Å3_per_atom": 8.68, "magnetic_order": "none", "covalent_groups_of_non_metals_per_formula_unit": {"C24H34O2S2": 1}, "dimensions_of_bonding": 0, "is_polar": false, "nearest_neighbours_Å": {"C–H": 1.08, "C–O": 1.23, "C–C": 1.38, "C–S": 1.72}, "neighbours": {"C1 and C3": "1 H at 1.08 Å and 2 C at 1.38 to 1.41 Å (C–C–C 113°)", "C2 and C5": "2 C at 1.38 to 1.49 Å (128 to 131° apart) and 1 S at 1.72 to 1.73 Å", "C4": "3 H at 1.09 Å and 1 C at 1.52 Å", "C6, C8, C9, C10, C11 and C12": "2 H at 1.09 to 1.10 Å (105 to 106° apart) and 2 C at 1.49 to 1.52 Å (C–C–C 112 to 114°)", "C7": "1 O at 1.23 Å and 2 C at 1.45 and 1.51 Å", "H1, H2, H3, H4, H5, H6, H7, H8, H9, H10, H11, H12, H13, H14, H15, H16 and H17": "1 C at 1.08 to 1.10 Å", "O": "1 C at 1.23 Å", "S": "2 C at 1.72 and 1.73 Å (92° apart)"}, "lowest_mixture_of_other_formulas": [{"formula": "CH4", "space_group": "I-43m", "share_of_atoms": 0.605, "formation_energy_eV_per_atom": -0.258, "structure_is_from": "the Materials Project"}, {"formula": "C", "share_of_atoms": 0.266}, {"formula": "H2O", "space_group": "R-3", "share_of_atoms": 0.097, "formation_energy_eV_per_atom": -1.067, "structure_is_from": "the Materials Project"}, {"formula": "S", "share_of_atoms": 0.032}], "energy_above_that_mixture_meV_per_atom": 101}, "measured": ["Measured at 100 K: a = 5.047 Å, b = 6.979 Å, c = 16.333 Å, α = 98.79°, β = 93.52° and γ = 95.39° (Acta Crystallographica B, 2016; COD 2107444). The relaxed volume is 4.6% smaller. In the measured cell, the relaxed fractional coordinates put every atom but H within 0.08 Å of its measured place, and every H within 0.13 Å. A measured place of H is often rough, above all where it was found with X-rays, which hardly see H and put it too near the atom that it is bonded to."], "notes_on_the_results": {"notes": ["The strongest bonds, judged by their lengths, form separate C₂₄H₃₄O₂S₂ groups, and the shortest contact between those is H–O at 2.22 Å. Between atoms other than H it is C–O at 3.03 Å.", "No moments survive from a start with parallel spins.", "The band gap is indirect, from the zone-boundary point k = (0.5, −0.5, 0.5) to the zone-boundary point k = (0, 0, 0.5). The least direct gap lies at the zone-boundary point k = (0.5, 0, 0). Here k is in the reciprocal axes of the conventional cell."]}, "run_times": {"relaxation_and_ground_state": ["The learned potential PET-MAD, first guess at the structure, which DFT may not use (62 atoms): 56 s on 4 vCPUs (AMD EPYC).", "r²SCAN+rVV10 single point (62 atoms, 18 k-points, spin-polarised): 11 s on 16 vCPUs (AMD EPYC).", "r²SCAN+rVV10 relaxation, 3 runs (62 atoms): from 9 s (24 k-points, 2 steps) to 28 s (18 k-points, 12 steps) on 16 vCPUs (AMD EPYC), summing to 58 s.", "r²SCAN+rVV10 single point with band energies, 2 runs (62 atoms, 24 k-points): 16 s (bands at 36 k-points) and 23 s (bands at 83 k-points) on 16 vCPUs (AMD EPYC).", "Together these used 33 vCPU-minutes."]}}